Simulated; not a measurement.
{"step": "cyclo[C(C(CH)(CH3))CHCHC(CH2)CHCH]* + O* → cyclo[C(C(C)(CH3))CHCHC(CH2)CHCH]* + OH*", "face": "Ru(10-11)", "about": "Part of a network of reactions for the thermal atomic layer deposition of Ru on itself. The slab was cut from the crystal at rev-vdW-DF2's lattice (a = 2.711, c = 4.276 Å), and is 6.5 Å thick, with its lowest 50% of atoms held. In rev-vdW-DF2 its surface energy is 10% above that of the lowest face that was tried, (0001). In rev-vdW-DF2's tests of this slab with Cl, CO and an adatom, a finer k-mesh than the energies' moved an energy of adsorption by up to 0.02 eV (1.0%), a wider cell (where the site was the same) by 0.008 eV (0.4%), and more held layers by 0.09 eV (4.8%), where the percentages are of those energies' mean size.", "method": "Plane-wave PAW DFT in our DFT code. rev-vdW-DF2 made the structures and vibrations, from starts that learned potentials proposed, and r²SCAN+rVV10, optB88-vdW and RPBE are single points on those structures. optB88-vdW is close kin to rev-vdW-DF2, so their agreement shows little, and RPBE has no dispersion, so it binds large fragments too weakly. A star marks what is adsorbed. Each fragment is alone in its cell on a clean face, where a film that grows is crowded and rough. Energies are electronic, with no zero-point energy unless they say so. The slab is Ru96, with its lowest 48 atoms held, in a cell of 1.59 nm² by 25 Å, with a dipole correction. Its k-mesh is 2×2 shifted for structures and 2×2 shifted for energies, which are extrapolated from a Gaussian smearing of 0.2 eV. Each energy had a search for lower electronic states. rev-vdW-DF2's also tested for a magnet, and the other methods have spin only where it found one. Wavenumbers are with the slab held still, so by the reduced mass the stretch of a bond to one of its atoms is too low, by up to about half where that atom is much the lighter. Reactants and products are each at their lowest found, and apart, from runs that aren't among those timed here. Atoms count as bonded within 1.22 times the sum of their covalent radii plus 0.1 Å, and hollows of different stacking aren't told apart.", "search": "The learned potential PET-MAD began 18 scans and 40 guesses with the bonds half made, and refined the lowest, which it also tried at 24 other places. Another learned potential climbed from 32 copies of the lowest tops. DFT tried 3 of the lowest paths, and a lower one may exist. Moves between sites and conformers are taken to be faster than the step. One calculator jumped between all these structures, which is the likely cause of any warning on its trajectory's energy.", "known_errors": ["Against 15 barriers of small molecules on Ru, Rh, Ir and NiAl, derived from measurements (three are those of functionals that match molecular beams, one of them RPBE), the mean absolute error was 0.41 eV (46% of the mean size) in rev-vdW-DF2, 0.50 (55%) in r²SCAN+rVV10, 0.35 (39%) in optB88-vdW and 0.16 (18%) in RPBE. On average rev-vdW-DF2 put the 7 from the gas 0.56 eV (77%) too low, the 5 splittings on the surface 0.29 eV (31%) too low and the 3 recombinations 0.28 eV (22%) too high. In rev-vdW-DF2, 29 differences between them of over 0.2 eV (0.87 on average) were 58% off, and 86% had the right sign. So rev-vdW-DF2 missed our pass mark (0.2 eV and 25%, with differences under 50% off and 85% right in sign). RPBE met it. Trends between faces are barely tested. No measured case had a halogen, a precursor or a large ligand, or was on Mo or a silicide.", "A random 162 steps were searched again on PET-MAD alone, about three times as hard and from another seed. In rev-vdW-DF2 its top was over 0.1 eV lower (about 14% of a typical barrier) in 24, and that much higher in 11. Only 10 of the lower ones were converged saddles that lead to the products, and those were at most 0.5 eV lower.", "As a test of the program alone, VASP made r²SCAN+rVV10 single points on the same structures for 1099 steps of smaller fragments without spin. Its barriers differed from our DFT code's by a mean 0.004 eV (0.6% of their mean size), and by at most 0.03."], "outcome": "The top is a saddle that was converged on DFT's forces, with a negative curvature along its mode. DFT relaxations from its two sides gave the structures before and after it. Those could stop at 0.05 eV/Å, so either may be a shelf and no true minimum.", "top_above_the_reactants_eV": {"rev-vdW-DF2": 1.43, "r²SCAN+rVV10": 1.46, "optB88-vdW": 1.48, "RPBE": 1.54, "range": "0.11 eV, 7% of their mean size (0.05 eV without RPBE)"}, "reaction_energy_eV": {"rev-vdW-DF2": 0.26, "r²SCAN+rVV10": 0.2, "optB88-vdW": 0.3, "RPBE": 0.35, "range": "0.15 eV, 54% of their mean size (0.10 eV without RPBE)", "signs": "agree"}, "rates": {"about": "By transition-state theory, at kT/h over the highest in free energy of the top and the two sides, with no tunnelling, diffusion or count of equivalent paths. Where two fragments meet, a constant is per site, and is to be multiplied by both coverages. The adsorbate's atoms vibrate harmonically on a rigid slab, with imaginary modes and those under 50 cm⁻¹ raised to that, which understates the entropy of what is loosely bound.", "°C": [200, 300, 400], "forward": {"rev-vdW-DF2_zero_point_change_to_the_top_eV": -0.15, "rev-vdW-DF2_prefactor_over_the_top_at_300_°C_per_s": "8.3e+12", "log10_rate_constant_per_s": {"rev-vdW-DF2": [-0.8, 1.6, 3.4], "r²SCAN+rVV10": [-1.1, 1.4, 3.2], "optB88-vdW": [-1.3, 1.2, 3.0], "RPBE": [-2.0, 0.7, 2.6], "range": [1.2, 0.9, 0.8], "range_without_RPBE": [0.5, 0.4, 0.4]}}, "backward": {"rev-vdW-DF2_zero_point_change_to_the_top_eV": -0.17, "rev-vdW-DF2_prefactor_over_the_top_at_300_°C_per_s": "6.1e+12", "log10_rate_constant_per_s": {"rev-vdW-DF2": [2.1, 4.0, 5.3], "r²SCAN+rVV10": [1.1, 3.2, 4.6], "optB88-vdW": [2.0, 3.9, 5.2], "RPBE": [1.9, 3.8, 5.2], "range": [1.0, 0.8, 0.7], "range_without_RPBE": [1.0, 0.8, 0.7]}}}, "in_rev-vdW-DF2": {"apart": {"cyclo[C(C(CH)(CH3))CHCHC(CH2)CHCH]*": "C to 3 Ru; C to 1 Ru (×8)", "O*": "O to 3 Ru", "cyclo[C(C(C)(CH3))CHCHC(CH2)CHCH]*": "C to 4 Ru; C to 1 Ru (×8)", "OH*": "O to 3 Ru"}, "along_the_path": {"before": {"eV_against_the_top_on_the_structures_mesh": -0.86, "parting_C1–H2_Å": 1.12, "forming_H2–O21_Å": 3.04, "bonded": "C to 3 Ru; C to 1 Ru (×7); C to 2 Ru; O to 3 Ru"}, "top": {"eV_against_the_top_on_the_structures_mesh": 0.0, "parting_C1–H2_Å": 1.34, "forming_H2–O21_Å": 1.32, "bonded": "C to 3 Ru; C to 1 Ru (×6); C to 2 Ru (×2); O to 2 Ru"}, "after": {"eV_against_the_top_on_the_structures_mesh": -0.57, "parting_C1–H2_Å": 2.15, "forming_H2–O21_Å": 0.98, "bonded": "C to 3 Ru; C to 1 Ru (×7); C to 2 Ru; O to 2 Ru"}}, "at_the_top": {"bonds_to_the_slab_Å": {"C1–Ru(s)": [2.0, 2.21, 2.25], "C3–Ru(s)": [2.19], "C8–Ru(s)": [2.15], "C9–Ru(s)": [2.16], "C11–Ru(s)": [2.4], "C13–Ru(s)": [2.26], "C14–Ru(s)": [2.24, 2.4], "C17–Ru(s)": [2.21], "C19–Ru(s)": [2.48, 2.52], "O21–Ru(s)": [1.98, 1.99]}, "own_bonds_Å": {"C1–H2": 1.34, "C1–C3": 1.43, "C3–C4": 1.51, "C3–C8": 1.48, "C8–C9": 1.47, "C9–C11": 1.46, "C11–C13": 1.44, "C13–C14": 1.48, "C13–C17": 1.47, "C8–C19": 1.45, "C17–C19": 1.43}, "bader_charge_e": -1.62, "bader_charges_e": {"C1": -0.55, "C3": -0.06, "C4": 0.03, "C8": -0.08, "C9": -0.12, "C11": -0.11, "C13": -0.08, "C14": -0.25, "C17": -0.12, "C19": -0.1, "O21": -0.9}, "work_function_eV": {"clean": 5.2, "with_it": 4.43}, "d_band_centre_of_the_bonded_atoms_when_clean_eV": -1.38, "largest_move_of_a_slab_atom_Å": 0.18, "wavenumbers_cm-1": "1465i 95 102 118 126 207 236 277 294 317 329 343 348 376 390 437 457 468 487 513 534 545 571 585 622 691 731 753 788 827 844 899 927 944 951 977 992 1019 1044 1111 1142 1167 1218 1248 1271 1295 1325 1332 1351 1366 1380 1417 1423 1430 2698 2920 2923 2980 3012 3022 3030 3066 3105", "structure_Å": "C1 0.00 0.00 1.27; H2 -0.84 1.03 1.49; C3 1.01 -0.45 2.18; C4 1.66 0.52 3.14; H5 1.34 1.55 2.92; H6 1.36 0.27 4.18; H7 2.76 0.48 3.11; C8 1.44 -1.86 2.10; C9 0.55 -3.02 2.10; H10 -0.38 -2.94 2.69; C11 1.14 -4.34 1.97; H12 0.54 -5.20 2.28; C13 2.57 -4.54 1.85; C14 3.26 -5.84 1.83; H15 2.61 -6.72 2.10; H16 4.18 -5.90 2.45; C17 3.45 -3.36 1.92; H18 4.44 -3.51 2.36; C19 2.87 -2.06 2.05; H20 3.53 -1.26 2.37; O21 -1.89 1.82 1.44; Ru(s) 0.73 1.46 -0.28; Ru(s) -1.03 -0.71 -0.30; Ru(s) 1.63 -0.97 0.15; Ru(s) -0.20 -3.21 0.08; Ru(s) 1.85 -4.83 -0.27; Ru(s) 4.48 -5.33 0.03; Ru(s) 2.71 -7.33 0.04; Ru(s) 3.63 -2.78 -0.20; Ru(s) -3.08 0.97 0.09; Ru(s) -1.29 3.14 0.08"}}, "notes": ["Whatever has over nine atoms other than H is in a wider cell than the rest. Each energy is taken against its own cell's clean slab."], "run_times": ["a search for a fragment's poses with the learned potential PET-MAD (116 atoms): 1,068 s on 16 vCPUs (AMD EPYC).", "a search for a step's saddles with the learned potential PET-MAD (117 atoms): 2,231 s on 16 vCPUs (Intel Xeon).", "rev-vdW-DF2 search for a saddle and its ends in our DFT code, with the learned potential PET-MAD choosing the steps, 2 runs (117 atoms): 994 to 2,389 s each on 16 vCPUs (AMD EPYC, Intel Xeon).", "rev-vdW-DF2 relaxation of a slab in our DFT code (96 atoms): 107 s on 16 vCPUs (Intel Xeon).", "rev-vdW-DF2 single point on a slab in our DFT code, with a search for lower electronic states, 3 runs (96 to 117 atoms): 45 to 1,789 s each on 16 vCPUs (AMD EPYC, Intel Xeon).", "r²SCAN+rVV10 single point on a slab in our DFT code, with a search for lower electronic states, 2 runs (96 to 117 atoms): 353 to 422 s each on 16 vCPUs (Intel Xeon).", "optB88-vdW single point on a slab in our DFT code, with a search for lower electronic states, 2 runs (96 to 117 atoms): 58 to 79 s each on 16 vCPUs (AMD EPYC).", "RPBE single point on a slab in our DFT code, with a search for lower electronic states, 2 runs (96 to 117 atoms): 39 to 50 s each on 16 vCPUs (AMD EPYC, Intel Xeon).", "searches for saddles and their ends with a learned potential, and not DFT (117 atoms): 24 s on one shared H100.", "rev-vdW-DF2 force constants of an adsorbate by finite differences in our DFT code, 4 runs (117 atoms): 1,419 to 3,092 s each on 16 vCPUs (AMD EPYC, Intel Xeon)."]}